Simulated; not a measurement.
{"formula": "Y3Ru2Hg", "space_group": "P4/mmm", "property": "electric field gradients and quadrupole couplings", "method": {"name": "r²SCAN", "program": "dft", "known_error": "These runs use's own PAW data, which differ from the ground state's."}, "notes": ["The gradients are for atoms at rest. Vzz is the tensor's principal value of largest size. A coupling is the size of eQVzz/h, for the isotope's tabulated quadrupole moment Q (Stone, IAEA, INDC(NDS)-0833, 2021). A site's number counts its element's sites in the structure's order.", "Spin–orbit coupling is left out, which can move the gradients at and beside Hg. In our tests it moved some heavy elements' by next to nothing, and Bi's in Bi₂Se₃ by over half.", "We haven't compared a gradient at Hg with measurement, so the known error doesn't cover it."], "caution": "Some of these results are doubtful; see the notes after them.", "values": {"sites": {"Y1": {"Vzz_1e21_V_per_m2": -0.69, "asymmetry": 0.0}, "Y2": {"Vzz_1e21_V_per_m2": 1.33, "asymmetry": 0.0}, "Ru": {"Vzz_1e21_V_per_m2": 2.52, "asymmetry": 0.0, "isotope": "101Ru", "quadrupole_coupling_size_MHz": 28.1, "highest_NQR_line_MHz": 8.42}, "Hg": {"Vzz_1e21_V_per_m2": -6.51, "asymmetry": 0.0, "Vzz_axis": "along c", "isotope": "201Hg", "quadrupole_coupling_size_MHz": 60.9, "highest_NQR_line_MHz": 30.5}}}, "structure": {"cell": {"a": 3.441, "c": 10.915}, "sites": [["Y", "1a", 0, 0, 0], ["Y", "2g", 0, 0, 0.3049], ["Ru", "2h", 0.5, 0.5, 0.1591], ["Hg", "1d", 0.5, 0.5, 0.5]], "relaxed_in": "r²SCAN", "starting_structure": "a calculated one from the Open Quantum Materials Database"}, "ground_state": {"method": "r²SCAN", "program": "dft", "energy_above_hull_meV_per_atom": 0, "magnetic_order": "none"}, "notes_on_the_results": {"notes": ["At Hg, a coarser mesh of k-points changes the gradient by 11%.", "At Y1, Y2 and Ru, a coarser mesh of k-points may change the gradient by up to a quarter, or by 0.04 × 10²¹ V/m² where it is small."]}, "run_times": {"this_property": ["r²SCAN single point with electric field gradients (6 atoms, 3,240 k-points): 93 s on 4 vCPUs (Intel Xeon).", "r²SCAN single point with electric field gradients on a coarser k-mesh as a check (6 atoms, 1,352 k-points): 37 s on 4 vCPUs (Intel Xeon).", "Together these used 8.7 vCPU-minutes."]}}